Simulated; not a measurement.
{"formula": "PdIr2F9", "space_group": "P321", "property": "a calculation that gave no result", "of": {"calculation": "the electrons' response", "settings": {"functional": "hse06"}}, "method": {"name": "the electrons' response in HSE06, for the crystal as relaxed in r²SCAN", "program": "dft"}, "notes": ["The remaining notes are on the crystal's structure and ground state.", "Without a U, r²SCAN can turn an insulating oxide or halide with moments into a metal.", "The magnetic orders were compared without spin–orbit coupling, which is strong on Ir, and can change which is lowest.", "r²SCAN can give a metal moments that are too large, or that the real one lacks, and can choose the wrong order."], "caution": "The crystal's structure or ground state is in some doubt; see the notes after the results.", "structure": {"cell": {"a": 5.054, "c": 7.383}, "sites": [["Pd", "1a", 0, 0, 0], ["Ir", "2d", "1/3", "2/3", 0.3462], ["F", "3f", 0.6547, 0, 0.5], ["F", "6g", 0.0353, 0.3502, 0.1912]], "relaxed_in": "r²SCAN", "starting_structure": "a calculated one, made by putting other elements into a structure from the Materials Project or the Crystallography Open Database and relaxing it with the learned potential PET-OMat"}, "ground_state": {"method": "r²SCAN", "program": "dft", "energy_above_hull_meV_per_atom": 45, "magnetic_order": "ferromagnetic"}, "notes_on_the_results": {"notes": ["It stopped with an error.", "The remaining notes are on the crystal's structure and ground state.", "The Pd ions lie on a symmetry axis and, by a rough count from the net moment, may have their d level partly filled. Uniform strains that split it led to no clearly lower state, but no run started from a Jahn–Teller distortion that alternates from ion to ion. So r²SCAN could have missed a gap that needs such a distortion, or an order of the orbitals or charges.", "The ground state's Fermi level lies about 0.3 eV below a gap of about 0.6 eV, with 1 hole between them for every 12 atoms."]}, "run_times": {"this_calculation": ["HSE06 single point (12 atoms, 75 k-points, spin-polarised): 68 s on 16 vCPUs (Intel Xeon).", "HSE06 DFPT permittivity and Born charges with their ground state, stopped by an error (12 atoms, 75 k-points, spin-polarised): 3.3 min on 32 vCPUs (AMD EPYC).", "Together these used 2.1 vCPU-hours."]}}